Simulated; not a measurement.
{"formula": "Mg2RuGa3", "space_group": "Cmcm", "property": "electric field gradients and quadrupole couplings", "method": {"name": "r²SCAN", "program": "dft", "known_error": "In our tests on 74 crystals, 83 quadrupole couplings of various elements lay typically 10% from the measured ones, and within 25% four times in five, though small ones can be far off."}, "notes": ["The gradients are for atoms at rest. Vzz is the tensor's principal value of largest size. A coupling is the size of eQVzz/h, for the isotope's tabulated quadrupole moment Q (Stone, IAEA, INDC(NDS)-0833, 2021). A site's number counts its element's sites in the structure's order."], "caution": "Some of these results are doubtful; see the notes after them.", "structure": {"cell": {"a": 5.262, "b": 8.817, "c": 8.445}, "sites": [["Mg", "8f", 0, 0.3261, 0.0668], ["Ru", "4c", 0, 0.8376, 0.25], ["Ga", "4a", 0, 0, 0], ["Ga", "8g", 0.24, 0.5907, 0.25]], "relaxed_in": "r²SCAN", "starting_structure": "a guess, made by putting other elements into another crystal's structure, and relaxing or resizing it with learned potentials"}, "values": {"sites": {"Mg": {"Vzz_1e21_V_per_m2": 0.21, "asymmetry": 0.53, "isotope": "25Mg", "quadrupole_coupling_size_MHz": 1.03, "highest_NQR_line_MHz": 0.295}, "Ru": {"Vzz_1e21_V_per_m2": null}, "Ga1": {"Vzz_1e21_V_per_m2": -11.1, "asymmetry": 0.45, "Vzz_axis": "towards a neighbouring Ru", "isotope": "69Ga", "quadrupole_coupling_size_MHz": 45.9, "highest_NQR_line_MHz": 23.7}, "Ga2": {"Vzz_1e21_V_per_m2": -10.5, "asymmetry": 0.07, "Vzz_axis": "towards a neighbouring Ru", "isotope": "69Ga", "quadrupole_coupling_size_MHz": 43.5, "highest_NQR_line_MHz": 21.8}}}, "ground_state": {"method": "r²SCAN", "program": "dft", "energy_above_hull_meV_per_atom": 0, "magnetic_order": "none"}, "notes_on_the_results": {"notes": ["In 10²¹ V/m², Vzz comes out as −0.24 (asymmetry 0.62) at Ru. That isn't given as a value, since it changes much with the k-points.", "By Löwdin's projections, Ga1's p orbital along the axis of Vzz holds 1.02 electrons, and the two across it 0.82 each on average; Ga2's p orbital along the axis of Vzz holds 1.00 electrons, and the two across it 0.84 each on average. These counts move charge from anions to cations, so they compare only between sites with like neighbours, and to about 0.03 electron. In our tests an imbalance of under 0.2 electron followed the gradient poorly.", "At Mg, a coarser mesh of k-points may change the gradient by up to a quarter, or by 0.04 × 10²¹ V/m² where it is small.", "The remaining notes are on the crystal's structure and ground state.", "Learned potentials relaxed some other structures of this formula and put them higher, and DFT didn't calculate them, so one may still be lower."]}, "run_times": {"this_property": ["r²SCAN single point with electric field gradients, 2 runs (12 atoms): 10 s (500 k-points) and 21 s (960 k-points) on 16 vCPUs (AMD EPYC).", "r²SCAN single point (12 atoms, 500 k-points): 12 s on 16 vCPUs (AMD EPYC).", "Together these used 11 vCPU-minutes."]}}